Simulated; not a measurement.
{"formula": "Ca2La2Sb2N", "space_group": "I4/mmm", "property": "Mössbauer parameters", "of": {"nucleus": "121Sb"}, "method": {"name": "r²SCAN+rVV10", "program": "dft", "known_error": "In our tests its isomer shifts missed 16 measured ones by 0.5 mm/s on average, and its quadrupole couplings missed 83 measured ones of various elements, three of them Sb's, by 10% in the median."}, "notes": ["The parameters are for atoms at rest. Velocities are for the γ ray of 37.13 keV. The coupling is eQVzz, for the ground level's tabulated quadrupole moment Q of −543 mb (Stone, IAEA, INDC(NDS)-0833, 2021).", "The isomer shift is against InSb, from the density at the nucleus by a straight line that is fitted to the measured shifts of 16 sites. In our tests that line put InSb itself at +0.47 mm/s, and not at zero. How well it ranks similar crystals hasn't been tested.", "Spin–orbit coupling is left out, which can move the gradients at and beside Sb. In our tests it moved some heavy elements' by next to nothing, and Bi's in Bi₂Se₃ by over half."], "values": {"sites": {"Sb": {"isomer_shift_mm_per_s": 1.62, "quadrupole_coupling_mm_per_s": 1.02, "Vzz_1e21_V_per_m2": -2.34, "asymmetry": 0, "Vzz_axis": "along c (towards a neighbouring La)"}}}, "structure": {"cell": {"a": 4.782, "c": 16.461}, "sites": [["Ca", "4c", 0, 0.5, 0], ["La", "4e", 0, 0, 0.1576], ["Sb", "4e", 0, 0, 0.3615], ["N", "2a", 0, 0, 0]], "relaxed_in": "r²SCAN+rVV10", "starting_structure": "a calculated one from the Alexandria database"}, "ground_state": {"method": "r²SCAN+rVV10", "program": "dft", "energy_above_hull_meV_per_atom": 0, "magnetic_order": "none"}, "notes_on_the_results": {"notes": ["By Löwdin's projections, Sb's valence shell holds 1.53 s and 4.02 p electrons, of which the p orbital along the axis of Vzz holds 1.38 electrons, and the two across it 1.32 each on average. These counts move charge from anions to cations, so they compare only between sites with like neighbours, and to about 0.03 electron. In our tests an imbalance of under 0.2 electron followed the gradient poorly. In a few test crystals an s electron was worth about −19 mm/s of shift, and a p electron +1."]}, "run_times": {"this_property": ["r²SCAN+rVV10 single point with electric field gradients, 2 runs (7 atoms): 10 s (1,125 k-points) and 15 s (2,304 k-points) on 16 vCPUs (AMD EPYC).", "r²SCAN+rVV10 single point (7 atoms, 512 k-points): 22 s on 4 vCPUs (AMD EPYC).", "Together these used 8.1 vCPU-minutes."]}}